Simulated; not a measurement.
{"formula": "Sr2ZnReO6", "space_group": "P2_1/c", "property": "a calculation that gave no result", "of": {"calculation": "magnetocrystalline anisotropy", "settings": {"functional": "r2SCAN", "self-consistent": false}}, "method": {"name": "magnetocrystalline anisotropy, for the crystal as relaxed in r²SCAN", "program": "dft"}, "notes": ["The remaining notes are on the crystal's structure and ground state.", "The magnetic orders were compared without spin–orbit coupling, which is strong on Re, and can change which is lowest.", "r²SCAN can choose the wrong magnetic order, or give one to a crystal that really has none."], "caution": "The crystal's structure or ground state is in some doubt; see the notes after the results.", "structure": {"cell": {"a": 5.585, "b": 5.575, "c": 9.768, "beta": 125.26}, "sites": [["Sr", "4e", 0.2501, 0.019, 0.7513], ["Zn", "2a", 0, 0, 0], ["Re", "2d", 0.5, 0, 0.5], ["O", "4e", 0.2163, 0.2078, 0.4784], ["O", "4e", 0.2597, 0.7285, 0.4735], ["O", "4e", 0.3065, 0.0063, 0.2593]], "relaxed_in": "r²SCAN", "starting_structure": "a calculated one from the Materials Project"}, "ground_state": {"method": "r²SCAN", "program": "dft", "energy_above_hull_meV_per_atom": 17, "magnetic_order": "ferromagnetic"}, "notes_on_the_results": {"notes": ["The anisotropy is not settled, since second variation couldn't be solved, and self-consistent runs alone aren't made for an order of so low a symmetry. The finest k-mesh has 168 points, with a smearing of 0.1 eV.", "The remaining notes are on the crystal's structure and ground state.", "Without a U, the gap in r²SCAN of a compound with moments on an open d shell can be several times too narrow."]}, "run_times": {"this_calculation": ["r²SCAN single point with force-theorem magnetic anisotropy, stopped by an error (20 atoms, 168 k-points, spin-polarised): 85 s on 16 vCPUs (AMD EPYC).", "r²SCAN single point (20 atoms, 168 k-points, spin-polarised): 39 s on 16 vCPUs (AMD EPYC).", "pymatgen, Ewald sums of magnetic dipoles: 2 s on 4 vCPUs (AMD EPYC).", "Together these used 33 vCPU-minutes."]}}